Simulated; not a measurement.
{"formula": "Cu2ScCrO4", "space_group": "P-3m1", "property": "band gap and magnetic moments under pressure", "method": {"name": "r²SCAN+U (U = 1 eV on Cr), from cells of slightly less and more volume with the shape and atoms relaxed, at 0 K", "program": "dft", "known_error": "In our tests of r²SCAN on nine mostly stiff crystals without moments, the gap's dE/d ln V was on average 1.0 eV from the measured one and its dE/dP 7 meV per GPa, though a soft crystal's error per GPa can be many times that, and those tests say nothing of a magnet's slopes."}, "notes": ["The remaining notes are on the crystal's structure and ground state.", "r²SCAN binds monovalent Cu in oxides too weakly against divalent Cu and the metal, by about 0.1 eV for each Cu atom in our test against measurement. So it makes Cu₂O unstable against CuO and Cu, though the real one is stable.", "In our tests on oxides, the gap in r²SCAN with a U missed measured ones by 0.5 eV on average, and was about as often too wide as too narrow.", "r²SCAN+U can choose the wrong magnetic order, or give one to a crystal that really has none."], "caution": "Some of these results are doubtful; see the notes after them.", "structure": {"cell": {"a": 3.106, "c": 11.336}, "sites": [["Cu", "2d", "1/3", "2/3", 0.255], ["Sc", "1a", 0, 0, 0], ["Cr", "1b", 0, 0, 0.5], ["O", "2d", "1/3", "2/3", 0.0938], ["O", "2d", "1/3", "2/3", 0.4162]], "relaxed_in": "r²SCAN+U (U = 1 eV on Cr)", "starting_structure": "a calculated one from the Open Quantum Materials Database"}, "values": {"gap_slope_with_pressure_meV_per_GPa": 18.6, "gap_slope_with_log_volume_eV": -2.84, "least_direct_gap_slope_with_log_volume_eV": null, "log_moment_slope_with_log_volume": 0.33, "hydrostatic_bulk_modulus_GPa": 153}, "ground_state": {"method": "r²SCAN+U", "program": "dft", "energy_above_hull_meV_per_atom": 32, "band_gap_eV": 1.89, "magnetic_order": "ferromagnetic", "kind_of_order_is_decided_in_this_method": false}, "notes_on_the_results": {"notes": ["With 2% less and more volume (steps of 0.02 in ln V), and the shape and atoms relaxed, in the same magnetic order, the pressure changes by +3.18 and −2.94 GPa, which is a bulk modulus of 153 GPa. Each 1% of volume changes a by 0.44% and c by 0.12%.", "The r²SCAN+U gap changes by +54 meV when squeezed and by −59 meV when stretched, so dE/d ln V is −2.84 eV and dE/dP is 18.6 meV per GPa.", "The least direct gap changes by +75 meV when squeezed and by −85 meV when stretched. Those make no single slope. The squeezed side alone gives a dE/d ln V of −3.74 eV and the stretched side −4.27, and neither counts as a result.", "The integral of the spin density's size, which is 0.39 μB per atom, changes by −0.64% when squeezed and by +0.68% when stretched, so d ln m/d ln V is 0.33. The net moment doesn't change.", "The remaining notes are on the crystal's structure and ground state.", "The magnetic order is undecided, since the lowest states are too close to rank with confidence.", "The gap depends on the order: in r²SCAN+U and on the same k-points, another state, with opposed spins and no net moment, has a gap that is 0.06 eV wider."]}, "run_times": {"this_property": ["r²SCAN+U relaxation in a fixed cell, 5 runs (8 atoms, 576 k-points, spin-polarised): from 10 s to 13 s (both of those: 3 steps) on 16 vCPUs (AMD EPYC), summing to 54 s.", "r²SCAN+U single point with band energies, 3 runs (8 atoms, 576 k-points, bands at 55 k-points, spin-polarised): 16 to 25 s each on 4 vCPUs (AMD EPYC), summing to 64 s.", "Together these used 19 vCPU-minutes."]}}